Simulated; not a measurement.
{"formula": "La2PdAgAs2O2", "space_group": "P-4m2", "property": "electric field gradients and quadrupole couplings", "method": {"name": "r²SCAN", "program": "dft", "known_error": "In our tests on 74 crystals, 83 quadrupole couplings of various elements lay typically 10% from the measured ones, and within 25% four times in five, though small ones can be far off."}, "notes": ["The gradients are for atoms at rest. Vzz is the tensor's principal value of largest size. A coupling is the size of eQVzz/h, for the isotope's tabulated quadrupole moment Q (Stone, IAEA, INDC(NDS)-0833, 2021). A site's number counts its element's sites in the structure's order."], "caution": "Some of these results are doubtful; see the notes after them.", "structure": {"cell": {"a": 4.224, "c": 8.571}, "sites": [["La", "2g", 0, 0.5, 0.3651], ["Pd", "1a", 0, 0, 0], ["Ag", "1b", 0.5, 0.5, 0], ["As", "2g", 0, 0.5, 0.8321], ["O", "1c", 0.5, 0.5, 0.5], ["O", "1d", 0, 0, 0.5]], "relaxed_in": "r²SCAN", "starting_structure": "a calculated one from the Open Quantum Materials Database"}, "values": {"sites": {"La": {"Vzz_1e21_V_per_m2": 10.9, "asymmetry": 0.0, "isotope": "139La", "quadrupole_coupling_size_MHz": 54.4, "highest_NQR_line_MHz": 11.7}, "Pd": {"Vzz_1e21_V_per_m2": null}, "Ag": {"Vzz_1e21_V_per_m2": 3.16, "asymmetry": 0.0}, "As": {"Vzz_1e21_V_per_m2": -5.63, "asymmetry": 0.29, "Vzz_axis": "at right angles to c", "isotope": "75As", "quadrupole_coupling_size_MHz": 42.3, "highest_NQR_line_MHz": 21.5}, "O1": {"Vzz_1e21_V_per_m2": 0.49, "asymmetry": 0.0, "isotope": "17O", "quadrupole_coupling_size_MHz": 0.304, "highest_NQR_line_MHz": 0.091}, "O2": {"Vzz_1e21_V_per_m2": 0.7, "asymmetry": 0.0, "isotope": "17O", "quadrupole_coupling_size_MHz": 0.434, "highest_NQR_line_MHz": 0.13}}}, "ground_state": {"method": "r²SCAN", "program": "dft", "energy_above_hull_meV_per_atom": 68, "magnetic_order": "none"}, "notes_on_the_results": {"notes": ["In 10²¹ V/m², Vzz comes out as +4.16 (asymmetry 0.00) at Pd. That isn't given as a value, since it's what is left of large parts that cancel, on which our codes have disagreed.", "By Löwdin's projections, As's p orbital along the axis of Vzz holds 1.36 electrons, and the two across it 1.25 each on average. These counts move charge from anions to cations, so they compare only between sites with like neighbours, and to about 0.03 electron. In our tests an imbalance of under 0.2 electron followed the gradient poorly.", "At La, Ag, O1 and O2, a coarser mesh of k-points may change the gradient by up to a quarter, or by 0.04 × 10²¹ V/m² where it is small."]}, "run_times": {"this_property": ["r²SCAN single point with electric field gradients (8 atoms, 2,560 k-points): 28 s on 16 vCPUs (AMD EPYC).", "r²SCAN single point with electric field gradients (8 atoms, 1,210 k-points): 44 s on 4 vCPUs (AMD EPYC).", "r²SCAN single point (8 atoms, 576 k-points): 27 s on 4 vCPUs (AMD EPYC).", "Together these used 12 vCPU-minutes."]}}